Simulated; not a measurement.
{"formula": "NaLiSe", "space_group": "Pnma", "property": "elastic stiffness", "method": {"name": "r²SCAN, from the stresses under strains of about 1% with the atoms relaxed, at 0 K", "program": "dft", "known_error": "In our tests of r²SCAN on semiconductors and insulators without moments, the bulk modulus was typically 6% from the measured one (167 crystals), and the shear modulus 4%, mostly too high (57)."}, "notes": ["The constants are the independent ones, in Voigt's notation, with x along a and y in the plane of a and b.", "The first three moduli are a polycrystal's, as Hill's means of Reuss's and Voigt's bounds, and they give the sound speeds and the Debye temperature. The hydrostatic bulk modulus is a single crystal's, in the limit of zero pressure. The minimum conductivity is Cahill's estimate of what vibrations alone would carry in the same solid fully disordered, at high temperature, and isn't the crystal's.", "An elastically stable crystal can still have unstable vibrations.", "The remaining notes are on the crystal's structure and ground state.", "The gap in r²SCAN is typically 20 to 30% too narrow, by our tests."], "structure": {"cell": {"a": 7.143, "b": 4.241, "c": 7.718}, "sites": [["Na", "4c", 0.0149, 0.25, 0.1833], ["Li", "4c", 0.1428, 0.25, 0.5715], ["Se", "4c", 0.2777, 0.25, 0.8926]], "relaxed_in": "r²SCAN", "starting_structure": "a calculated one from the Materials Project"}, "values": {"bulk_modulus_GPa": 33.4, "shear_modulus_GPa": 23.4, "young_modulus_GPa": 56.9, "poisson_ratio": 0.22, "elastically_stable": true, "elastic_constants_GPa": {"C11": 67.8, "C12": 15.9, "C13": 15.8, "C22": 70.0, "C23": 24.6, "C33": 52.5, "C44": 28.1, "C55": 23.6, "C66": 22.5}, "density_g_per_cm3": 3.09, "hydrostatic_bulk_modulus_GPa": 33.2, "bulk_modulus_bounds_GPa": [33.2, 33.7], "shear_modulus_bounds_GPa": [23.1, 23.8], "universal_anisotropy_index": 0.17, "bulk_over_shear_modulus": 1.43, "young_moduli_along_x_y_z_GPa": [61.8, 57.3, 42.2], "linear_compressibilities_along_x_y_z_per_TPa": [10.1, 7.63, 12.4], "longitudinal_sound_speed_km_per_s": 4.57, "transverse_sound_speed_km_per_s": 2.75, "mean_sound_speed_km_per_s": 3.04, "debye_temperature_K": 337, "minimum_lattice_thermal_conductivity_W_per_m_K": 0.77}, "ground_state": {"method": "r²SCAN", "program": "dft", "energy_above_hull_meV_per_atom": 0, "magnetic_order": "none"}, "run_times": {"this_property": ["r²SCAN relaxation in a fixed cell for the elastic constants, 7 runs (12 atoms, 90 k-points): from 8 s to 13 s (both of those: 3 steps) on 16 vCPUs (AMD EPYC), summing to 73 s."]}}